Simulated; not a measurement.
{"formula": "KSr2TaO5", "space_group": "Immm", "property": "orbital make-up of the electronic states", "method": {"name": "r²SCAN, with Löwdin's projections of the states", "program": "our DFT code", "known_error": "In our tests on 61 crystals, our DFT code and VASP agreed within 0.05 eV on a centre and 1 point on a share nine times in ten, but another choice of orbitals often changes a share by 10 to 60% of itself, and typically moves a centre by 0.1 eV, or by 0.3 for an early metal's d and 0.7 for a metal's p."}, "notes": ["Our DFT code projects the states on free atoms' orbitals, made orthogonal by Löwdin's method, and our own script averages over energy, so counts and shares are approximate.", "A shell's centre is the mean energy of the middle 80% of its filled states, over all its element's atoms, and its marks are the means around their 10% and 90% points. Its count includes its share of the bonds, so a formally empty shell has one too.", "What a shell has below the lowest energy that is counted, as in the 2s bands of N, O and F, is left out, so its count can be short.", "Energies are from the valence-band top, and states are counted down to −12 eV, or −17 for K 3p. A shell may have gaps between its marks, so its centre is a mean and needn't be a level. Weight in a distant band can pull a mark far out, and the centre too.", "The shares of the highest filled and the lowest empty state are means over any states that are degenerate with them. Those within 0.3 eV can differ, since a flatter band nearby can outweigh that state.", "The rest of the states lies in shells that aren't named, such as most elements' outer s, or in no orbital, as between the atoms. Most metals' empty p shells aren't projected on, so their neighbours' counts and shares take in part of that weight.", "The empty d shell of Sr is projected on for the shares, and not for the counts.", "The d shell of Sr is wide enough to take in part of the neighbours' states, so its weight in the filled states can be too high.", "These states are calculated without spin–orbit coupling, which would split Ta 5d.", "The remaining notes are on the crystal's structure and ground state.", "In a wide-gap oxide of Ti, V, Nb, Ta, Mo or W, the gap in r²SCAN is typically 0 to 15% below the measured edge of absorption, by our tests."], "structure": {"cell": {"a": 3.993, "b": 6.188, "c": 11.526}, "sites": [["K", "2a", 0, 0, 0], ["Sr", "4j", 0.5, 0, 0.2766], ["Ta", "2c", 0.5, 0.5, 0], ["O", "2d", 0.5, 0, 0.5], ["O", "8l", 0, 0.2179, 0.3721]], "relaxed_in": "r²SCAN", "starting_structure": "a calculated one from the Alexandria database"}, "values": {"filled_shells": {"K 3p": {"electrons_per_atom": 6.0, "centre_eV": -12.4, "lower_mark_eV": -12.6, "upper_mark_eV": -12.3}, "Ta 5d": {"electrons_per_atom": 2.4, "centre_eV": -3.3, "lower_mark_eV": -4.5, "upper_mark_eV": -2.2}, "O 2p": {"electrons_per_atom": 5.1, "centre_eV": -1.74, "lower_mark_eV": -3.6, "upper_mark_eV": -0.4}}, "shares_within_0.3_eV_of_the_valence_band_top_percent": {"O 2p": 96, "Sr 4d": 2, "the rest": 2}, "shares_within_0.3_eV_of_the_conduction_band_bottom_percent": {"Ta 5d": 60, "Sr 4d": 20, "O 2p": 15, "the rest": 5}, "shares_of_the_highest_filled_state_percent": {"O 2p": 98, "the rest": 1}, "shares_of_the_lowest_empty_state_percent": {"Ta 5d": 62, "O 2p": 24, "Sr 4d": 10, "the rest": 3}}, "ground_state": {"method": "r²SCAN", "program": "our DFT code", "energy_above_hull_meV_per_atom": 4, "magnetic_order": "none"}, "notes_on_the_results": {"notes": ["The highest energy at which K 3p holds most of the states is −12.22 eV, and the next band begins 6.35 eV above that."]}, "run_times": {"this_property": ["Our DFT code, r²SCAN single point with density of states, 2 runs (9 atoms, 7×7×7 k-mesh, 15×15×15 k-mesh for the density of states): 22 s each on 16 vCPUs (Intel Xeon).", "Of these, the runs added for the analysis of the shells (methods run: r²SCAN) used 5.9 vCPU-minutes.", "Of these, the runs added for the analysis of the band edges (methods run: r²SCAN) used 5.9 vCPU-minutes.", "A calculation may also rest on runs that weren't added for it."]}}